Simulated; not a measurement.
{"material": "amorphous In₀.₇Ti₀.₃O₁.₆₅ on 4H-SiC", "family": "amorphous insulators on GaN and silicon carbide", "design": {"channel": "4H-SiC", "host": "In", "guest": "Ti", "share": 0.3, "nitrogen": 0}, "what": "one cell of amorphous In₀.₇Ti₀.₃O₁.₆₅", "formula": "In30Ti13O71", "method": "Quenched from the melt with the learned potential PET-MAD, which also gave the vibrations, and relaxed with its cell in r²SCAN (our DFT code). The gap with vibrations is from one snapshot, so its difference from the gap at rest is noisy. A gap is at Γ. It passes over one filled level for every 20 anions, and up to as many empty ones that are spread over fewer than ten atoms. The optical permittivity is from r²SCAN in VASP.", "check_against_measurements": {"summary": "Barriers for holes were compared with 18 photoemission values from three groups, mostly of simple oxides on GaN. A change of insulator within one group's values was 0.63 eV off, against 1.03 eV for predicting no change, but among the metal oxides alone it was hardly better than predicting no change. Barriers for electrons failed the same check (1.6 eV off, no better than no change), and oxynitrides, the interface's own dipole and the other properties are unchecked.", "properties": {"barrier for holes": {"bar": "missed, with an error in a change of 0.63 eV, where 0.5 was allowed and predicting no change gives 1.03", "least_change_taken_as_resolved": "0.65 eV"}}, "failed": {"barrier for electrons": "an error in a change of 1.63 eV, against a bar of 0.50 and 1.60 for predicting no change"}}, "known_limit": "Against 12 measured cases on GaN and SiC, ten of this method's conduction edges were within about 0.8 eV, as often high as low. MgO's was about 3 eV too low, and that of an oxide of Al and Ti 1.5 eV too high. So a change in the barrier for electrons between insulators was no better than predicting none.", "caveats": ["By our own rule, a cell is partly crystallised if its cations' strongest Bragg peak is over half a perfect crystal's. Glassy ones have 0.15 to 0.4 of it, and some lie between.", "The hybrid's gaps of these glasses can miss those of real films by about 2 eV either way. Silica's is 9.9 eV against a measured 8.9 (Afanas'ev and Stesmans, 2000), and MgO's barriers on GaN are 2.3 eV for holes and 0.1 for electrons, against a measured 1.2 and 2.8 (Supardan and colleagues, 2019)."], "quench_ps": 14.1, "partly_crystallised": false, "density_g_cm3": 5.735, "optical_permittivity_zz": 4.346, "gap_ev": {"r2scan": 2.429, "hse06": 3.428, "dielectric_dependent_pbe0": 3.977, "dielectric_dependent_pbe0_with_vibrations": 3.731}, "cations": {"In": {"anions_around": 5.6, "median_bond_angstrom": 2.166}, "Ti": {"anions_around": 5.077, "median_bond_angstrom": 1.89}}, "largest_force_left_ev_angstrom": 0.053, "structure_from_learned_potential": {"lattice_angstrom": [[11.553, 0.0, 0.0], [0.0, 11.553, 0.0], [0.0, 0.0, 11.553]], "sites_fractional": [["O", 0.964, 0.9448, 0.7306], ["O", 0.9937, 0.061, 0.5085], ["Ti", 0.7524, 0.2084, 0.1085], ["In", 0.3295, 0.8968, 0.1323], ["In", 0.6319, 0.2106, 0.3978], ["O", 0.7106, 0.3305, 0.0128], ["O", 0.5365, 0.5788, 0.0295], ["In", 0.3631, 0.6375, 0.9862], ["In", 0.3984, 0.2442, 0.6035], ["O", 0.674, 0.4203, 0.827], ["In", 0.8917, 0.6014, 0.5347], ["O", 0.6484, 0.144, 0.8811], ["O", 0.1495, 0.7651, 0.7704], ["In", 0.873, 0.0633, 0.3488], ["In", 0.3318, 0.1832, 0.3013], ["In", 0.9208, 0.348, 0.7244], ["Ti", 0.1864, 0.4488, 0.2112], ["O", 0.5272, 0.9557, 0.7971], ["In", 0.6606, 0.5442, 0.3946], ["O", 0.5387, 0.1422, 0.5468], ["O", 0.0066, 0.5486, 0.9775], ["O", 0.0692, 0.5651, 0.5132], ["Ti", 0.5945, 0.2929, 0.8853], ["In", 0.1704, 0.1595, 0.8154], ["O", 0.9156, 0.7649, 0.6058], ["O", 0.9214, 0.7531, 0.8312], ["O", 0.1627, 0.985, 0.8524], ["In", 0.6601, 0.3912, 0.6421], ["O", 0.8468, 0.9065, 0.4372], ["In", 0.8832, 0.0913, 0.6533], ["O", 0.3135, 0.4031, 0.6299], ["O", 0.7718, 0.2326, 0.6748], ["Ti", 0.4164, 0.4518, 0.3838], ["O", 0.9205, 0.348, 0.8989], ["O", 0.5651, 0.5457, 0.6646], ["Ti", 0.6946, 0.8481, 0.4239], ["In", 0.6219, 0.974, 0.9598], ["O", 0.0174, 0.0271, 0.2477], ["O", 0.7447, 0.9741, 0.6559], ["O", 0.6867, 0.0259, 0.3607], ["O", 0.1608, 0.2673, 0.9665], ["O", 0.6973, 0.7392, 0.7348], ["O", 0.828, 0.472, 0.6359], ["In", 0.1558, 0.6567, 0.3766], ["Ti", 0.0521, 0.8647, 0.8446], ["O", 0.6491, 0.7999, 0.0426], ["O", 0.9023, 0.1983, 0.1457], ["O", 0.473, 0.9895, 0.0676], ["O", 0.2847, 0.7618, 0.4508], ["O", 0.6057, 0.3849, 0.4654], ["Ti", 0.5857, 0.7003, 0.1408], ["In", 0.6354, 0.5979, 0.842], ["O", 0.6985, 0.2918, 0.2327], ["O", 0.0673, 0.5681, 0.2497], ["Ti", 0.8191, 0.8426, 0.748], ["O", 0.7752, 0.6, 0.9594], ["O", 0.6969, 0.0615, 0.1093], ["O", 0.3945, 0.9362, 0.3097], ["O", 0.1137, 0.3222, 0.5187], ["In", 0.3457, 0.9448, 0.851], ["In", 0.6177, 0.0983, 0.7021], ["O", 0.4817, 0.4313, 0.2532], ["In", 0.086, 0.1743, 0.1479], ["O", 0.3758, 0.3031, 0.4324], ["O", 0.3058, 0.512, 0.8692], ["O", 0.1934, 0.8309, 0.2336], ["O", 0.2685, 0.5078, 0.3421], ["O", 0.4868, 0.5957, 0.4253], ["O", 0.2454, 0.1523, 0.6427], ["O", 0.4855, 0.318, 0.9994], ["O", 0.4326, 0.7284, 0.1778], ["O", 0.2573, 0.6132, 0.6237], ["In", 0.8377, 0.7729, 0.9945], ["In", 0.5965, 0.4258, 0.1209], ["In", 0.1444, 0.4533, 0.9202], ["Ti", 0.2306, 0.7717, 0.6366], ["O", 0.8277, 0.2237, 0.4114], ["O", 0.776, 0.9131, 0.8879], ["In", 0.4483, 0.7661, 0.372], ["Ti", 0.986, 0.8724, 0.5186], ["O", 0.0891, 0.4393, 0.735], ["In", 0.5339, 0.8024, 0.6911], ["O", 0.0308, 0.7931, 0.3883], ["In", 0.888, 0.6014, 0.2326], ["O", 0.3116, 0.8128, 0.974], ["O", 0.5619, 0.8384, 0.5141], ["O", 0.2338, 0.5204, 0.0823], ["In", 0.8925, 0.3421, 0.2918], ["Ti", 0.8745, 0.4702, 0.9836], ["O", 0.8662, 0.4488, 0.1426], ["In", 0.2224, 0.9272, 0.3901], ["O", 0.3456, 0.1287, 0.8728], ["O", 0.6159, 0.8146, 0.2842], ["O", 0.2083, 0.1065, 0.4109], ["O", 0.0106, 0.8661, 0.003], ["O", 0.846, 0.501, 0.3795], ["O", 0.0269, 0.1958, 0.7012], ["O", 0.3552, 0.8498, 0.6858], ["In", 0.0262, 0.8601, 0.1828], ["O", 0.7466, 0.6963, 0.4486], ["O", 0.5233, 0.2815, 0.7334], ["O", 0.0688, 0.3292, 0.2427], ["In", 0.3373, 0.2175, 0.0301], ["In", 0.5622, 0.0014, 0.2292], ["In", 0.3965, 0.5404, 0.7181], ["O", 0.1451, 0.8919, 0.5598], ["O", 0.2507, 0.0882, 0.1428], ["O", 0.676, 0.5834, 0.2154], ["Ti", 0.163, 0.4622, 0.6009], ["O", 0.5032, 0.1652, 0.2725], ["O", 0.8746, 0.7646, 0.1727], ["O", 0.281, 0.3124, 0.1827], ["O", 0.4721, 0.6829, 0.8236], ["Ti", 0.1243, 0.1704, 0.5398]]}, "structure_after_r2scan": {"lattice_angstrom": [[11.759, -0.048, 0.344], [-0.048, 11.142, 0.304], [0.344, 0.304, 11.517]], "sites_fractional": [["O", 0.9691, 0.9359, 0.6841], ["O", 0.017, 0.0793, 0.4943], ["Ti", 0.7686, 0.2232, 0.0949], ["In", 0.338, 0.8862, 0.1238], ["In", 0.6455, 0.2114, 0.4155], ["O", 0.6332, 0.3087, 0.0444], ["O", 0.548, 0.5745, 0.0529], ["In", 0.3796, 0.6217, 0.9831], ["In", 0.3882, 0.2305, 0.6403], ["O", 0.6624, 0.4302, 0.8389], ["In", 0.9283, 0.5878, 0.5572], ["O", 0.5984, 0.1483, 0.8691], ["O", 0.1372, 0.7378, 0.73], ["In", 0.8896, 0.0746, 0.3213], ["In", 0.3585, 0.2478, 0.3057], ["In", 0.9003, 0.335, 0.7828], ["Ti", 0.1418, 0.4816, 0.1818], ["O", 0.5299, 0.927, 0.7863], ["In", 0.6469, 0.5668, 0.4352], ["O", 0.534, 0.1466, 0.5644], ["O", 0.0556, 0.4811, 0.0289], ["O", 0.1067, 0.5876, 0.5523], ["Ti", 0.5631, 0.3045, 0.8978], ["In", 0.1623, 0.1505, 0.7934], ["O", 0.8805, 0.7575, 0.6039], ["O", 0.9152, 0.759, 0.8255], ["O", 0.1717, 0.9626, 0.8048], ["In", 0.6751, 0.403, 0.6521], ["O", 0.8595, 0.9241, 0.429], ["In", 0.8852, 0.1169, 0.6185], ["O", 0.2552, 0.337, 0.7249], ["O", 0.7618, 0.2319, 0.6927], ["Ti", 0.3696, 0.4869, 0.3988], ["O", 0.859, 0.3318, 0.9705], ["O", 0.5828, 0.5773, 0.6161], ["Ti", 0.6999, 0.8742, 0.4148], ["In", 0.6155, 0.9725, 0.951], ["O", 0.0548, 0.0223, 0.2573], ["O", 0.7542, 0.9808, 0.6349], ["O", 0.6966, 0.0381, 0.3449], ["O", 0.1556, 0.2356, 0.9581], ["O", 0.7003, 0.7381, 0.7613], ["O", 0.8409, 0.4706, 0.6725], ["In", 0.1497, 0.6716, 0.3654], ["Ti", 0.0543, 0.8528, 0.7997], ["O", 0.655, 0.7972, 0.0354], ["O", 0.9097, 0.1803, 0.1618], ["O", 0.4703, 0.0164, 0.0641], ["O", 0.2891, 0.7411, 0.4463], ["O", 0.6442, 0.384, 0.4752], ["Ti", 0.5851, 0.7083, 0.1582], ["In", 0.6594, 0.6042, 0.8935], ["O", 0.7276, 0.2993, 0.2376], ["O", 0.0593, 0.6083, 0.2242], ["Ti", 0.8156, 0.8483, 0.7396], ["O", 0.8138, 0.6076, 0.9786], ["O", 0.7036, 0.077, 0.0904], ["O", 0.3837, 0.9525, 0.2997], ["O", 0.1001, 0.338, 0.5393], ["In", 0.3452, 0.9183, 0.8129], ["In", 0.6228, 0.0845, 0.702], ["O", 0.4429, 0.4217, 0.2722], ["In", 0.1069, 0.1812, 0.1464], ["O", 0.3565, 0.3364, 0.477], ["O", 0.2937, 0.5471, 0.848], ["O", 0.1908, 0.8193, 0.2365], ["O", 0.2352, 0.5099, 0.3281], ["O", 0.4755, 0.6077, 0.4086], ["O", 0.2336, 0.129, 0.6153], ["O", 0.4219, 0.3238, 0.9524], ["O", 0.4348, 0.7343, 0.184], ["O", 0.3012, 0.5511, 0.6023], ["In", 0.8464, 0.8036, 0.9961], ["In", 0.5956, 0.4257, 0.1749], ["In", 0.1854, 0.4176, 0.9109], ["Ti", 0.2405, 0.717, 0.6075], ["O", 0.8365, 0.2121, 0.4329], ["O", 0.7786, 0.9387, 0.876], ["In", 0.4486, 0.7931, 0.3788], ["Ti", 0.9767, 0.8661, 0.52], ["O", 0.0604, 0.4411, 0.7697], ["In", 0.5456, 0.7625, 0.6821], ["O", 0.9894, 0.7359, 0.4103], ["In", 0.8837, 0.6588, 0.2811], ["O", 0.3382, 0.8041, 0.9649], ["O", 0.5702, 0.8448, 0.5101], ["O", 0.265, 0.5071, 0.0845], ["In", 0.8886, 0.3595, 0.3166], ["Ti", 0.9009, 0.4808, 0.0276], ["O", 0.8649, 0.4889, 0.1767], ["In", 0.2058, 0.9572, 0.3602], ["O", 0.3471, 0.1125, 0.821], ["O", 0.6076, 0.8425, 0.2739], ["O", 0.221, 0.1432, 0.3794], ["O", 0.0195, 0.8706, 0.9655], ["O", 0.8606, 0.5133, 0.4106], ["O", 0.9962, 0.1868, 0.739], ["O", 0.3605, 0.7933, 0.67], ["In", 0.066, 0.8887, 0.1295], ["O", 0.7488, 0.7215, 0.4037], ["O", 0.5057, 0.3402, 0.7234], ["O", 0.0638, 0.3395, 0.2452], ["In", 0.3374, 0.1582, 0.0009], ["In", 0.5621, 0.0289, 0.2205], ["In", 0.4244, 0.5082, 0.725], ["O", 0.1354, 0.8696, 0.5152], ["O", 0.2142, 0.0181, 0.074], ["O", 0.66, 0.5874, 0.2434], ["Ti", 0.158, 0.4426, 0.6394], ["O", 0.5198, 0.1873, 0.2942], ["O", 0.8956, 0.8091, 0.1675], ["O", 0.2774, 0.2388, 0.1549], ["O", 0.4972, 0.6404, 0.8296], ["Ti", 0.1376, 0.182, 0.5103]]}, "run_times": ["r²SCAN and HSE06 on the channel's crystal in our DFT code (8 atoms): 8 s on 16 vCPUs (Intel Xeon).", "melt, quench and vibrations of the glass with PET-MAD, 6 runs (114 atoms): 1,608 to 2,922 s each on 4 vCPUs (AMD EPYC, Intel Xeon).", "r²SCAN relaxation of the glass in our DFT code, 6 runs (114 atoms): 262 to 987 s each on 16 vCPUs (AMD EPYC, Intel Xeon).", "levels of the glass in our DFT code, once with HSE06 and twice with dielectric-dependent PBE0, 6 runs (114 atoms): 445 to 1,328 s each on 16 vCPUs (AMD EPYC, Intel Xeon).", "melt and quench of the insulator on the channel with PET-MAD, 10 runs (286 atoms): 1,519 to 1,803 s each on 16 vCPUs (AMD EPYC).", "r²SCAN relaxation of the stack in our DFT code, 10 runs (382 atoms): 221 to 742 s each on 16 vCPUs (AMD EPYC, Intel Xeon)."]}